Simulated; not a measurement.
{"formula": "NaYCu2P2", "space_group": "P-3m1", "property": "relaxed structure and formation energy", "method": {"name": "r²SCAN", "program": "dft", "known_error": "On compounds other than oxides and halides in our tests, it missed measured formation enthalpies by 0.06 eV per atom and volumes by 1.6% on average. Its competing phases and elements may have used any of our builds. Put on one zero, their energies agreed within 0.13 meV per atom in nine of ten, but about one magnetic run in fifty ended in another state."}, "notes": ["A learned potential took the relaxation's first steps, and DFT finished it. No distortion of lower symmetry was looked for, except any that an order of spins or orbitals brings, so the crystal may be unstable against one.", "The hull is built from a list of measured and predicted phases of these elements, in the same method. Most of those were relaxed by a learned potential and then loosely by DFT, which in a few left the potential's cell as it was.", "In our tests the cohesive energies of 22 transition metals missed by 0.4 eV per atom on average, and a compound carries its elements' errors in proportion.", "The states at the Fermi level are averaged over about 0.1 eV.", "Our list of phases has no other structure of this formula, so none was compared."], "structure": {"cell": {"a": 3.967, "c": 7.889}, "sites": [["Na", "1a", 0, 0, 0], ["Y", "1b", 0, 0, 0.5], ["Cu", "2d", "1/3", "2/3", 0.2561], ["P", "2d", "1/3", "2/3", 0.7293]], "relaxed_in": "r²SCAN", "before_relaxation": {"source": "a calculated one, made by putting other elements into a structure from the Materials Project or the Crystallography Open Database and relaxing it with the learned potential PET-OMat", "space_group": "P-3m1", "cell": {"a": 3.988, "c": 7.916}, "sites": [["Na", "1a", 0, 0, 0], ["Y", "1b", 0, 0, 0.5], ["Cu", "2d", "1/3", "2/3", 0.2583], ["P", "2d", "1/3", "2/3", 0.7262]]}}, "values": {"formation_energy_eV_per_atom": -0.854, "energy_above_hull_meV_per_atom": 0, "cohesive_energy_eV_per_atom": 4.15, "band_gap_eV": 0.0, "states_at_fermi_level_per_eV_per_atom": 0.12, "unenhanced_sommerfeld_coefficient_mJ_per_K2_per_mol_of_atoms": 0.28, "density_g_per_cm3": 4.65, "volume_Å3_per_atom": 17.92, "magnetic_order": "none", "dimensions_of_bonding": 3, "is_polar": false, "nearest_neighbours_Å": {"Cu–P": 2.29, "Y–P": 2.92, "Na–Cu": 3.05}, "neighbours": {"Na": "6 Cu at 3.05 Å and 6 P at 3.13 Å [NaP₆ octahedron, angles 79 to 101°]", "Y": "6 P at 2.92 Å and 6 Cu at 2.99 Å [YP₆ octahedron, angles 86 to 94°]", "Cu": "3 P at 2.29 Å, 3 Y at 2.99 Å and 3 Na at 3.05 Å [CuP₃ trigonal plane]", "P": "3 Cu at 2.29 Å, 3 Y at 2.92 Å and 3 Na at 3.13 Å"}, "shortest_distances_of_other_pairs_Å": {"Na–Y": 3.94, "Na–Na": 3.97, "Y–Y": 3.97, "Cu–Cu": 3.97}, "lowest_mixture_of_other_formulas": [{"formula": "YP", "space_group": "Fm-3m", "share_of_atoms": 0.333, "formation_energy_eV_per_atom": -1.872, "structure_is_from": "the Materials Project"}, {"formula": "Na3Cu3P2", "space_group": "R-3m", "share_of_atoms": 0.333, "formation_energy_eV_per_atom": -0.407, "structure_is_by_analogy": true}, {"formula": "NaCu2P2", "space_group": "I4/mmm", "share_of_atoms": 0.208, "formation_energy_eV_per_atom": -0.371, "structure_is_by_analogy": true}, {"formula": "Cu", "share_of_atoms": 0.125}], "energy_above_that_mixture_meV_per_atom": -17}, "notes_on_the_results": {"notes": ["Through its 6 P, Na shares faces with 2 Y, edges with 6 Na and 6 Cu, and corners with 12 Y and 6 Cu. Through its 6 P, Y shares faces with 2 Na, edges with 6 Y and 6 Cu, and corners with 12 Na and 6 Cu. Through its 3 P, Cu shares edges with 3 Na and 3 Y, and corners with 3 Na, 3 Y and 6 Cu (Cu–P–Cu 120°).", "The formation energy is relative to bcc Na, hcp Y (ferromagnetic in r²SCAN, unlike the real metal; the moments lower that metal by about 40 meV per Y atom), fcc Cu and black P (measured enthalpies usually start from red P or else from white P, which lies higher).", "The relaxed crystal is itself among the listed phases, one from OQMD.", "No lower state came from starting with parallel spins.", "Its electrons could fill whole bands, but these overlap the next by at least 0.80 eV."]}, "run_times": {"relaxation_and_ground_state": ["The learned potential PET-MAD, first guess at the structure, which DFT may not use (6 atoms): 11 s on 4 vCPUs (AMD EPYC).", "r²SCAN single point, 5 runs (6 atoms): from 9 s (108 k-points, spin-polarised) to 25 s (1,029 k-points) on 4 vCPUs (Intel Xeon), summing to 68 s.", "r²SCAN relaxation (6 atoms, 450 k-points, 7 steps): 18 s on 4 vCPUs (Intel Xeon).", "r²SCAN single point with band energies (6 atoms, 500 k-points, bands at 292 k-points): 13 s on 4 vCPUs (Intel Xeon).", "Together these used 7.3 vCPU-minutes."]}}